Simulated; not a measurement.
{"formula": "BiBr3", "space_group": "C2/m", "property": "Bader charges", "method": {"name": "r²SCAN+rVV10, with Bader's analysis of the density", "program": "our DFT code", "known_error": "In our tests on over 100 crystals, our DFT code's and VASP's mean charges of an element differed by 0.01 e in the median, and by about 0.3 e at most, in perchlorates, where our DFT code's match a calculation with all the electrons."}, "notes": ["A Bader charge is not an oxidation state: in a salt it's usually smaller, and in an alloy it also counts how the atoms share the space.", "Our own script averages the atoms' charges, and gives any maximum of the density on a bond between two like atoms of a non-metal or metalloid to those atoms.", "The values leave out spin–orbit coupling.", "The remaining notes are on the crystal's structure and ground state.", "Without spin–orbit coupling, the gap in r²SCAN+rVV10 of a compound of Pb, Bi or Po can be far wider than the real one, as it is in PbTe and Bi₂Te₃.", "With spin–orbit coupling a gap in r²SCAN+rVV10 is usually too narrow, so it needn't be nearer the real one than the gap without."], "structure": {"cell": {"a": 7.133, "b": 12.35, "c": 6.825, "beta": 110.19}, "sites": [["Bi", "4g", 0, 0.1664, 0], ["Br", "4i", 0.2428, 0, 0.2622], ["Br", "8j", 0.2463, 0.1697, 0.7439]], "relaxed_in": "r²SCAN+rVV10", "starting_structure": "a calculated one from the Materials Project"}, "values": {"mean_charges_e": {"Bi": 1.51, "Br": -0.5}, "mean_basin_volumes_Å3": {"Bi": 21.8, "Br": 39.2}}, "ground_state": {"method": "r²SCAN+rVV10", "program": "our DFT code", "energy_above_hull_meV_per_atom": 0, "magnetic_order": "none"}, "run_times": {"this_property": ["Our DFT code, r²SCAN+rVV10 single point with Bader charges (8 atoms, 135 k-points): 32 s on 4 vCPUs (AMD EPYC)."]}}